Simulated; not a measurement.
{"formula": "Ba3CaSn2O6", "space_group": "P-3m1", "property": "elastic stiffness", "method": {"name": "r²SCAN, from the stresses under strains of about 1% with the atoms relaxed, at 0 K", "program": "dft", "known_error": "In our tests of r²SCAN on semiconductors and insulators without moments, the bulk modulus was typically 6% from the measured one (167 crystals), and the shear modulus 4%, mostly too high (57)."}, "notes": ["The constants are the independent ones, in Voigt's notation, with x along a and y in the plane of a and b.", "The first three moduli are a polycrystal's, as Hill's means of Reuss's and Voigt's bounds, and they give the sound speeds and the Debye temperature. The hydrostatic bulk modulus is a single crystal's, in the limit of zero pressure. The minimum conductivity is Cahill's estimate of what vibrations alone would carry in the same solid fully disordered, at high temperature, and isn't the crystal's.", "An elastically stable crystal can still have unstable vibrations.", "The values leave out spin–orbit coupling.", "The remaining notes are on the crystal's structure and ground state.", "The gap in r²SCAN is typically 20 to 30% too narrow, by our tests."], "values": {"bulk_modulus_GPa": 67.1, "shear_modulus_GPa": 36.1, "young_modulus_GPa": 91.9, "poisson_ratio": 0.27, "elastically_stable": true, "elastic_constants_GPa": {"C11": 124, "C12": 42.1, "C13": 32.8, "C33": 140, "C44": 27.2, "C14": -6.0}, "density_g_per_cm3": 5.7, "hydrostatic_bulk_modulus_GPa": 67.1, "bulk_modulus_bounds_GPa": [67.1, 67.1], "shear_modulus_bounds_GPa": [34.4, 37.8], "universal_anisotropy_index": 0.49, "bulk_over_shear_modulus": 1.86, "young_moduli_along_x_y_z_GPa": [104, 104, 127], "linear_compressibilities_along_x_y_z_per_TPa": [5.08, 5.08, 4.75], "longitudinal_sound_speed_km_per_s": 4.5, "transverse_sound_speed_km_per_s": 2.52, "mean_sound_speed_km_per_s": 2.8, "debye_temperature_K": 312, "minimum_lattice_thermal_conductivity_W_per_m_K": 0.74}, "structure": {"cell": {"a": 6.116, "c": 7.067}, "sites": [["Ba", "1a", 0, 0, 0], ["Ba", "2d", "1/3", "2/3", 0.3766], ["Ca", "1b", 0, 0, 0.5], ["Sn", "2d", "1/3", "2/3", 0.8531], ["O", "6i", 0.1731, 0.8269, 0.6963]], "relaxed_in": "r²SCAN", "starting_structure": "a calculated one from the Alexandria database"}, "ground_state": {"method": "r²SCAN", "program": "dft", "energy_above_hull_meV_per_atom": 0, "magnetic_order": "none"}, "run_times": {"this_property": ["r²SCAN relaxation in a fixed cell for the elastic constants, 3 runs (12 atoms, 100 k-points): from 15 s (2 steps) to 36 s (5 steps) on 4 vCPUs (Intel Xeon), summing to 87 s.", "r²SCAN relaxation in a fixed cell for the elastic constants, 2 runs (12 atoms, 100 k-points, 5 steps): 10 s each on 16 vCPUs (AMD EPYC).", "Together these used 11 vCPU-minutes."]}}